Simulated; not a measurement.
{"material": "amorphous SiO₂/largely crystalline HfO₂ with an oxide layer of 75% Sn and 25% Mo", "family": "dipole layers between amorphous silica and largely crystalline hafnia", "design": {"dopant": "Sn", "codopant": "Mo", "share": 25}, "added_cations_1e14_per_cm2": {"Mo": 1.81, "Sn": 5.44}, "method": "Learned potentials made this structure. NEP89 quenched the two films, and PET-MAD relaxed them, and then, with every mass set to 25 u, melted the middle of the stack at 5000 K, held it at 3200 K for 4.5 ps, cooled it to 1400 K in 9 ps and then to 100 K, and relaxed it. r²SCAN at 500 eV (PAW, Γ point, dipole correction) then relaxed it for up to 12 steps, towards 0.12 eV/Å. Atoms tagged 0 stayed where the potentials put them, and those tagged 2 moved as one body. The undoped stacks' and crystalline oxides' values were calculated beforehand in the DFT code, with the same PAW files. A threshold shift is the vacuum step of a blank, which is the same stack with a layer of HfO₂, less this stack's.", "check_against_measurements": "This method missed its check: for six elements, differences between mean shifts were 0.32 V off, where 0.25 was allowed and predicting no change gives 0.44. That supports a large change's direction, and not its size. The other quantities are unchecked. No measured shift was compared for Mo. No measured shift was compared for Sn.", "limits": "There is no silicon channel, gate metal or fixed charge, and the layer was put at the interface by hand. The potentials have no explicit long-range electrostatics. PET-MAD's energies favour large dipoles more than r²SCAN's do, so it probably exaggerates differences between layers. The slab's free faces can set its gap. The melt's height is fixed by an assumed volume for each oxide, which the added thickness mostly repeats.", "note": "This is one small glass. Its step scatters from glass to glass by 0.6 to 1.2 V, depending on the layer, so only the mean of many is a prediction. A state's shares are as the DFT code divides it among the atoms, and another division would give other shares.", "zero_of_the_shifts": "The blank only adds HfO₂ to HfO₂, which should shift nothing, yet its vacuum step lies 0.26 ± 0.05 V from that of the stack with no layer, for an unknown cause. So the zero of these shifts is unsure by about that much, and those from the blank were mostly more negative than the measured ones. This layer's mean shift is negative from the blank and positive from the stack with no layer, so the calculation doesn't show which way it moves a threshold.", "threshold_shift_of_all_cells_V": {"mean": -0.128, "standard_error": 0.074, "cells": 120, "mean_from_the_stack_with_no_layer": 0.146}, "r2SCAN": {"vacuum_step_hafnia_less_silica_eV": -2.564, "slab_gap_eV": 1.983, "highest_filled_state_shares": {"Si": 0.01, "O": 0.6, "Hf": 0.0, "Sn": 0.36, "Mo": 0.02}, "lowest_empty_state_shares": {"Si": 0.0, "O": 0.39, "Hf": 0.03, "Sn": 0.01, "Mo": 0.56}, "threshold_shift_V": 1.603, "largest_force_left_eV_per_angstrom": 0.116, "dopants": {"Mo": {"effective_coordination_number": 3.9, "oxygen_bond_angstrom": 1.795, "share_of_its_oxygens_on_Si": 0.0, "share_of_its_oxygens_on_Hf": 0.38}, "Sn": {"effective_coordination_number": 4.61, "oxygen_bond_angstrom": 2.056, "share_of_its_oxygens_on_Si": 0.28, "share_of_its_oxygens_on_Hf": 0.56}}, "Si_O_Si_bridges": 44, "oxygens_on_one_Si": 8, "O_O_bonds": 1}, "structure_from_the_learned_potentials": {"cell_angstrom": [10.5, 10.5, 30.0], "elements": "Si O Si O O Si Si O Si O O O O Si O Si O O O O Si O Si O O Si Si Si O O O O Si O O Si O O O Si O O O Si O Si O O O O O O O Si Si O O O O O O O Si Si Si O Si O O Si O O Hf Hf Hf Hf Hf O O O Hf Hf O Hf Hf O O O O O O Hf O O O O O O Hf Hf O Hf O O O O O O Hf O O O Hf O Hf O Hf Hf O O O O O Hf O Hf O O O O O Hf Hf O Hf Hf O O O O O O O O O O O O O O O O Sn O O O O Sn Sn O Sn O O O Mo Sn Sn O Mo O", "tags": "11110010100100000000010111100001010100101010001010110011000111111111001122212222211122112112121211111212111212122212112122121212122112212111212211111111111111111111111111", "positions_angstrom": [[7.063, 4.758, 9.212], [9.745, 6.127, 15.492], [1.219, 0.97, 11.722], [3.69, 2.574, 15.256], [0.617, 8.298, 5.887], [5.634, 7.336, 8.568], [5.429, 3.94, 11.57], [6.863, 6.361, 9.017], [8.519, 7.227, 15.457], [8.092, 10.269, 7.963], [0.619, 5.64, 6.023], [2.802, 10.268, 16.226], [3.835, 1.949, 5.397], [0.667, 4.243, 6.853], [4.625, 6.351, 7.742], [8.202, 0.136, 6.369], [4.425, 3.103, 7.638], [7.179, 9.641, 5.557], [0.771, 4.534, 8.451], [8.822, 2.155, 8.598], [4.677, 1.736, 8.477], [5.771, 4.08, 9.961], [8.435, 2.931, 7.231], [4.972, 8.076, 9.846], [6.69, 4.67, 12.326], [3.013, 5.889, 11.546], [3.998, 1.316, 11.364], [1.352, 7.004, 6.483], [7.817, 1.752, 6.246], [5.42, 7.312, 5.395], [9.778, 3.491, 6.531], [2.402, 8.793, 9.823], [3.579, 0.453, 6.04], [9.492, 5.813, 18.612], [2.006, 3.444, 6.42], [3.737, 8.67, 10.73], [9.753, 10.49, 5.888], [1.272, 7.04, 8.116], [4.015, 6.346, 18.661], [5.799, 8.831, 5.962], [4.17, 10.156, 11.373], [2.869, 7.014, 5.934], [2.615, 1.692, 12.161], [7.788, 0.97, 9.012], [6.238, 1.427, 8.801], [0.658, 9.84, 6.385], [8.293, 4.512, 10.24], [2.009, 0.063, 5.83], [10.294, 9.138, 10.604], [0.725, 9.852, 7.994], [8.107, 0.664, 10.539], [8.783, 8.044, 16.954], [3.978, 0.544, 7.618], [3.627, 3.347, 6.242], [0.207, 5.972, 12.034], [1.428, 0.579, 10.177], [5.976, 8.555, 7.555], [4.214, 4.76, 5.644], [7.401, 4.099, 7.754], [1.692, 5.373, 12.353], [0.231, 7.354, 12.818], [3.863, 1.812, 9.843], [8.198, 4.253, 11.849], [1.21, 5.877, 9.252], [8.825, 1.319, 11.848], [4.168, 4.856, 11.948], [0.988, 9.616, 9.612], [9.456, 5.027, 12.497], [4.566, 9.791, 5.479], [4.319, 6.324, 6.139], [8.089, 2.687, 12.224], [2.663, 5.721, 9.955], [6.866, 4.428, 23.073], [9.453, 2.675, 24.171], [4.203, 9.677, 24.164], [2.539, 4.338, 19.066], [9.455, 9.674, 24.169], [8.306, 0.928, 24.597], [5.457, 6.176, 22.588], [2.735, 6.177, 22.784], [1.619, 4.428, 23.075], [5.27, 6.172, 20.389], [4.085, 4.427, 20.472], [0.008, 2.68, 20.528], [9.452, 6.173, 24.171], [5.497, 4.43, 24.548], [9.289, 4.485, 20.786], [8.118, 4.11, 17.048], [0.246, 7.93, 24.537], [1.508, 6.13, 19.26], [9.203, 9.799, 18.75], [1.619, 7.928, 23.068], [1.204, 7.71, 17.329], [8.305, 4.428, 24.599], [4.048, 7.913, 20.693], [0.246, 4.423, 24.545], [2.68, 0.976, 17.022], [1.372, 0.838, 20.913], [2.583, 7.86, 19.239], [2.603, 0.924, 19.162], [5.32, 0.764, 16.91], [6.868, 7.922, 23.069], [3.908, 2.635, 18.529], [2.732, 2.68, 22.788], [6.597, 1.052, 20.966], [9.271, 2.567, 14.94], [1.275, 9.748, 18.876], [0.208, 2.67, 22.589], [5.265, 2.719, 20.428], [7.987, 6.174, 22.777], [6.585, 7.881, 20.782], [5.454, 2.686, 22.588], [6.87, 0.928, 23.07], [2.732, 9.678, 22.776], [10.443, 9.672, 20.509], [5.495, 0.929, 24.536], [5.495, 6.359, 16.867], [5.226, 9.654, 20.497], [8.306, 7.92, 24.597], [1.353, 4.333, 20.911], [7.982, 2.679, 22.783], [3.056, 7.931, 24.594], [9.328, 0.879, 20.765], [4.203, 2.679, 24.174], [1.348, 8.032, 20.907], [1.617, 0.927, 23.07], [8.708, 0.141, 12.932], [3.056, 0.926, 24.595], [6.093, 8.194, 17.62], [0.205, 9.679, 22.584], [5.497, 7.928, 24.54], [7.729, 8.124, 18.893], [7.928, 1.056, 19.282], [3.055, 4.431, 24.605], [4.204, 6.178, 24.173], [10.429, 6.141, 20.521], [5.455, 9.673, 22.581], [3.851, 9.558, 18.758], [6.588, 4.462, 20.88], [0.129, 6.168, 10.411], [0.212, 6.173, 22.59], [4.207, 7.641, 16.037], [0.246, 0.922, 24.543], [7.979, 9.675, 22.787], [1.752, 4.574, 17.188], [9.304, 7.869, 20.377], [5.134, 2.356, 11.955], [7.065, 6.521, 15.664], [4.102, 0.939, 20.527], [1.435, 2.588, 19.066], [9.179, 2.708, 19.03], [8.144, 1.161, 17.144], [0.34, 5.886, 17.079], [5.016, 4.318, 16.87], [8.656, 8.257, 14.247], [10.459, 10.357, 15.657], [6.733, 9.871, 19.184], [10.455, 9.268, 17.2], [4.609, 9.399, 16.842], [6.626, 2.723, 18.95], [7.977, 4.388, 19.148], [6.745, 6.062, 18.792], [3.432, 7.46, 11.81], [6.334, 2.584, 15.451], [8.02, 2.595, 16.109], [1.19, 1.228, 14.845], [9.848, 9.054, 12.735], [10.371, 1.858, 11.732], [4.68, 2.523, 16.596], [1.008, 10.328, 12.912]]}, "structure_after_r2SCAN": {"cell_angstrom": [10.5, 10.5, 30.0], "elements": "Si O Si O O Si Si O Si O O O O Si O Si O O O O Si O Si O O Si Si Si O O O O Si O O Si O O O Si O O O Si O Si O O O O O O O Si Si O O O O O O O Si Si Si O Si O O Si O O Hf Hf Hf Hf Hf O O O Hf Hf O Hf Hf O O O O O O Hf O O O O O O Hf Hf O Hf O O O O O O Hf O O O Hf O Hf O Hf Hf O O O O O Hf O Hf O O O O O Hf Hf O Hf Hf O O O O O O O O O O O O O O O O Sn O O O O Sn Sn O Sn O O O Mo Sn Sn O Mo O", "tags": "11110010100100000000010111100001010100101010001010110011000111111111001122212222211122112112121211111212111212122212112122121212122112212111212211111111111111111111111111", "positions_angstrom": [[7.073, 4.762, 9.209], [10.381, 6.215, 15.277], [1.278, 1.088, 11.581], [4.266, 2.664, 15.061], [0.617, 8.298, 5.887], [5.634, 7.336, 8.568], [5.451, 3.958, 11.57], [6.863, 6.361, 9.017], [9.088, 7.241, 15.366], [8.092, 10.269, 7.963], [0.619, 5.64, 6.023], [3.417, 10.314, 16.109], [3.835, 1.949, 5.397], [0.667, 4.243, 6.853], [4.625, 6.351, 7.742], [8.202, 0.136, 6.369], [4.425, 3.103, 7.638], [7.179, 9.641, 5.557], [0.771, 4.534, 8.451], [8.822, 2.155, 8.598], [4.677, 1.736, 8.477], [5.785, 4.091, 9.968], [8.435, 2.931, 7.231], [4.987, 8.082, 9.855], [6.703, 4.696, 12.333], [3.023, 5.89, 11.546], [4.054, 1.341, 11.358], [1.352, 7.004, 6.483], [7.817, 1.752, 6.246], [5.42, 7.312, 5.395], [9.778, 3.491, 6.531], [2.419, 8.805, 9.846], [3.579, 0.453, 6.04], [10.254, 5.736, 18.404], [2.006, 3.444, 6.42], [3.759, 8.674, 10.744], [9.753, 10.49, 5.888], [1.272, 7.04, 8.116], [4.705, 6.415, 18.47], [5.799, 8.831, 5.962], [4.179, 10.174, 11.396], [2.869, 7.014, 5.934], [2.655, 1.81, 12.08], [7.788, 0.97, 9.012], [6.238, 1.427, 8.801], [0.658, 9.84, 6.385], [8.304, 4.523, 10.245], [2.009, 0.063, 5.83], [10.325, 9.262, 10.578], [0.725, 9.852, 7.994], [8.08, 0.73, 10.562], [9.442, 8.02, 16.857], [3.978, 0.544, 7.618], [3.627, 3.347, 6.242], [0.242, 6.034, 12.011], [1.524, 0.639, 10.073], [5.976, 8.555, 7.555], [4.214, 4.76, 5.644], [7.401, 4.099, 7.754], [1.698, 5.376, 12.356], [0.394, 7.465, 12.685], [3.895, 1.838, 9.851], [8.222, 4.32, 11.857], [1.222, 5.874, 9.24], [8.877, 1.394, 11.816], [4.175, 4.85, 11.955], [1.042, 9.662, 9.581], [9.441, 5.169, 12.51], [4.566, 9.791, 5.479], [4.319, 6.324, 6.139], [8.198, 2.764, 12.293], [2.67, 5.725, 9.961], [7.515, 4.492, 22.875], [10.103, 2.739, 23.973], [4.852, 9.741, 23.966], [3.204, 4.379, 18.868], [10.105, 9.739, 23.971], [8.956, 0.992, 24.399], [6.106, 6.24, 22.39], [3.385, 6.241, 22.586], [2.269, 4.492, 22.877], [5.946, 6.225, 20.201], [4.749, 4.494, 20.264], [0.667, 2.726, 20.334], [10.102, 6.238, 23.973], [6.146, 4.495, 24.35], [9.934, 4.538, 20.6], [8.818, 4.099, 16.833], [0.896, 7.994, 24.339], [2.227, 6.181, 19.115], [9.845, 9.875, 18.557], [2.269, 7.992, 22.87], [1.844, 7.73, 17.156], [8.955, 4.492, 24.401], [4.702, 7.968, 20.507], [0.896, 4.487, 24.347], [3.382, 1.042, 16.861], [2.022, 0.892, 20.714], [3.251, 7.918, 19.056], [3.273, 0.983, 18.976], [5.988, 0.803, 16.657], [7.518, 7.987, 22.871], [4.563, 2.657, 18.379], [3.382, 2.744, 22.589], [7.256, 1.126, 20.767], [9.937, 2.518, 14.716], [1.921, 9.802, 18.669], [0.858, 2.734, 22.391], [5.917, 2.775, 20.232], [8.636, 6.238, 22.579], [7.239, 7.95, 20.596], [6.103, 2.75, 22.39], [7.519, 0.992, 22.871], [3.382, 9.743, 22.578], [11.096, 9.725, 20.309], [6.145, 0.993, 24.338], [6.064, 6.381, 16.702], [5.866, 9.714, 20.302], [8.956, 7.985, 24.399], [2.005, 4.38, 20.719], [8.631, 2.744, 22.585], [3.706, 7.996, 24.396], [9.977, 0.928, 20.582], [4.853, 2.743, 23.976], [2.005, 8.112, 20.715], [2.266, 0.992, 22.872], [8.836, 0.228, 12.92], [3.705, 0.99, 24.397], [6.704, 8.231, 17.45], [0.854, 9.743, 22.386], [6.146, 7.992, 24.342], [8.347, 8.203, 18.7], [8.58, 1.115, 19.096], [3.705, 4.495, 24.406], [4.854, 6.242, 23.975], [11.106, 6.176, 20.311], [6.105, 9.738, 22.383], [4.514, 9.628, 18.575], [7.24, 4.526, 20.698], [0.138, 6.178, 10.392], [0.861, 6.237, 22.392], [4.842, 7.69, 15.834], [0.896, 0.987, 24.345], [8.628, 9.739, 22.589], [2.467, 4.663, 16.982], [9.978, 7.897, 20.118], [5.198, 2.363, 11.962], [7.7, 6.444, 15.606], [4.754, 0.993, 20.362], [2.084, 2.647, 18.871], [9.838, 2.749, 18.848], [8.747, 1.231, 16.948], [1.011, 5.914, 16.826], [5.614, 4.332, 16.718], [8.996, 8.357, 14.236], [10.981, 10.363, 15.504], [7.368, 9.946, 18.992], [11.112, 9.292, 17.038], [5.249, 9.454, 16.623], [7.287, 2.799, 18.766], [8.652, 4.433, 18.935], [7.434, 6.112, 18.618], [3.456, 7.458, 11.822], [6.947, 2.653, 15.256], [8.645, 2.617, 15.868], [1.557, 1.341, 14.644], [10.018, 9.176, 12.653], [10.409, 1.929, 11.567], [5.272, 2.546, 16.382], [1.126, 10.476, 12.809]]}, "run_times": ["melt and quench of 2 cells with the learned potential PET-MAD, 64 runs (170 atoms): 3,435 to 5,877 s each on 4 vCPUs (AMD EPYC, Intel Xeon).", "r²SCAN relaxation, 128 runs (170 atoms): 149 to 1,060 s each on 16 vCPUs (AMD EPYC, Intel Xeon).", "HSE06 single point, 3 runs (170 atoms): 478 to 799 s each on 16 vCPUs (AMD EPYC, Intel Xeon)."]}